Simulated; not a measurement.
{"formula": "AlCrMoO6", "space_group": "P4_2nm", "property": "effective masses", "method": {"name": "r²SCAN+U without spin–orbit coupling or phonons, as the bare bands' conductivity masses, averaged over each edge's carriers at 300 K", "program": "The DFT code and BoltzTraP2 26.3.1", "known_error": "We have no test on magnets, whose masses depend strongly on the functional and the U."}, "notes": ["A carrier's mass is the harmonic mean over directions.", "The distance to the next band is the least at one k-point, among the states within 0.1 eV of the edge.", "The moments are held in their order, which a real crystal may have lost at 300 K. Another order, even of nearly the same energy, can halve or double a heavy mass.", "These masses can depend strongly on the U, and with the same U two codes differed by a quarter in one of our tests. Real carriers in such a crystal may hop as small polarons, which are left out.", "Coordinates of k are in the reciprocal axes of the conventional cell.", "The remaining notes are on the crystal's structure and ground state.", "In our tests on oxides, the gap in r²SCAN with a U missed measured ones by 0.5 eV on average, and was about as often too wide as too narrow.", "r²SCAN+U can choose the wrong magnetic order, or give one to a crystal that really has none."], "caution": "Some of these results are doubtful; see the notes after them.", "values": {"electron_mass_mₑ": 2.3, "electron_masses_by_direction_mₑ": {"in the ab plane": 1.6, "along c": 20}, "electron_density_of_states_mass_mₑ": 5.5, "effective_density_of_conduction_states_at_300_K_per_cm3": 3.3e+20, "conduction_bottom_at": "near k = (0.36, 0.36, 0.5)", "distance_to_the_next_conduction_band_of_its_spin_eV": 0.08, "hole_mass_mₑ": 2.5, "hole_masses_by_direction_mₑ": {"in the ab plane": 1.7, "along c": 35}, "hole_density_of_states_mass_mₑ": 3.7, "effective_density_of_valence_states_at_300_K_per_cm3": 1.8e+20, "valence_top_at": "M", "distance_to_the_next_valence_band_of_its_spin_eV": 0.51}, "structure": {"cell": {"a": 4.533, "c": 8.722}, "sites": [["Al", "2a", 0, 0, 0], ["Cr", "2a", 0, 0, 0.3298], ["Mo", "2a", 0, 0, 0.663], ["O", "4c", 0.191, 0.191, 0.8325], ["O", "4c", 0.1969, 0.1969, 0.1598], ["O", "4c", 0.2025, 0.2025, 0.5061]], "relaxed_in": "r²SCAN+U (U = 1 eV on Cr and 2.7 eV on Mo)", "starting_structure": "a calculated one from the Alexandria database"}, "ground_state": {"method": "r²SCAN+U", "program": "dft", "energy_above_hull_meV_per_atom": 33, "magnetic_order": "antiferromagnetic"}, "notes_on_the_results": {"notes": ["The gap of these bands, 1.31 eV, is well under HSE06's, 2.26, but HSE06 can overstate the gaps of such compounds, so either may be the nearer."]}, "run_times": {"this_property": ["r²SCAN+U single point with band energies, 5 runs (18 atoms, 192 k-points, spin-polarised): from 30 s (bands at 64 k-points) to 54 s (bands at 320 k-points) on 16 vCPUs (AMD EPYC), summing to 3.7 min.", "BoltzTraP2, band interpolation and Boltzmann transport (18 atoms, 12 bands, 557 irreducible k-points): 10 s on 4 vCPUs (AMD EPYC).", "Together these used 59 vCPU-minutes."]}}